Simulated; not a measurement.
{"molecule": "Hf(iPr)Cl3", "what": "The cross section and rate for the ionisation of trichloro(isopropyl)hafnium by electrons, with its polarisability, in the gas", "formula": "C3H7Cl3Hf", "ligands": {"iPr": "isopropyl"}, "about": "Each species is calculated as one molecule in vacuum, in its lowest form found. Molecules are chosen to fill series, and some have never been made.", "series": ["The ions of M(iPr)Cl3, in the gas", "The ions of HfCl3X, in the gas", "The ions of Hf(iPr)X3, in the gas"], "method": {"structure": "The lowest form found of the neutral, a singlet, from starts that the learned potential OrbMol-v2 proposed. It was relaxed in ωB97X-D3(BJ), in PySCF.", "cross_section": "The binary-encounter-Bethe (BEB) model of Kim and Rudd (Phys. Rev. A 50, 3954), a formula with no fitted constant, on the binding and kinetic energies of Hartree–Fock orbitals from PySCF 2.15.1. Those are in def2-TZVP. The level with the largest share (100%) of the orbital that ωB97X-D3(BJ)'s ion lacks is moved to ωB97M-V's vertical ionisation energy, as is any that lies above that, and the others keep Hartree–Fock's energies, which are often too deep. The rates depend strongly on those levels, so they're rougher than the peak. It's the total over all the ions that a collision gives, but leaves out excitation followed by autoionisation. Orbitals of like energies are listed together. Atoms beyond Ne have that basis uncontracted, and SBKJC core potentials, after Huo and Kim (Chem. Phys. Lett. 319, 576). Ionisation from those cores is left out.", "on_G₀W₀'s_levels": "The same sum, on ωB97X-D3(BJ)'s orbitals in that basis, with their binding energies from PySCF's G₀W₀ (density-fitted, by analytic continuation), and with no level moved. Each estimates a band of the photoelectron spectrum, without spin–orbit coupling, though beyond about 20 eV a real band often breaks up into satellites. Levels that DFT puts deeper than 40 eV only keep DFT's energies, and are marked so. A level's make-up is Löwdin's, in the free atoms' orbitals.", "dipole_and_polarisability": "ωB97M-V without its VV10 term, in PySCF, with all electrons in x2c-TZVPPall and diffuse functions. The polarisability is the electronic part alone, from the dipole in small static fields."}, "checks_against_measurements": ["On 1 measured peak cross section of a transition metal's compound, BEB on Hartree–Fock's levels is off by 0.30 Å² (2.0%), but that is too few to judge. BEB on G₀W₀'s levels is off by 9.7%.", "The rates, and the cross sections away from the peak, aren't checked.", "On 23 measured first photoelectron bands of transition metals' compounds (mostly closed shells), G₀W₀ is off by a mean of 0.25 eV (2.6%) and at most 0.7 eV, which passes the limit of 5% that was set beforehand. Their deeper levels aren't checked.", "On 16 measured polarisabilities (of hydrides, halides, three metallocenes and OsO4), ωB97M-V is off by a mean of 0.31 Å³ (3.6%), which passes the limit of 6% that was set beforehand, as do its trends. It had no case like this one, so this counts as unchecked."], "vertical_ionisation_energy_eV": {"ωB97M-V": 9.4, "PBE0-D3(BJ)": 9.23, "r²SCAN-D4": 9.09, "B2GP-PLYP-D3(BJ)": 9.35, "CCSD(T)": 9.44}, "Hartree–Fock_orbitals_[binding_eV,kinetic_eV,electrons]": [[10.5, 34.0, 2, "moved to the ionisation energy"], [12.7, 23.6, 2], [13.0, 23.2, 4], [13.4, 23.5, 4], [13.5, 27.3, 6], [14.2, 25.8, 4], [14.8, 23.9, 2], [14.9, 26.4, 2], [15.6, 27.3, 2], [16.5, 24.3, 2], [17.1, 24.3, 2], [21.6, 33.7, 2], [25.6, 34.7, 2], [28.8, 34.3, 2], [29.4, 15.8, 6], [46.6, 43.0, 6], [83.3, 33.2, 2], [305.6, 435.9, 6]], "BEB_cross_section_Å²": {"10 eV": 0.0874, "12 eV": 0.392, "15 eV": 2.02, "20 eV": 7.01, "30 eV": 13.8, "50 eV": 19.3, "70 eV": 20.4, "100 eV": 19.8, "200 eV": 15.6, "500 eV": 9.06, "1000 eV": 5.47}, "its_peak": {"eV": 73, "Å²": 20.5}, "BEB_rate_coefficient_for_Maxwellian_electrons_m³_per_s": {"kT = 2 eV": {"value": 3.3e-16, "with_the_methods'_highest_and_lowest_ionisation_energies": [3.3e-16, 3.7e-16]}, "kT = 3 eV": {"value": 3.2e-15, "with_the_methods'_highest_and_lowest_ionisation_energies": [3.2e-15, 3.4e-15]}, "kT = 5 eV": {"value": 2.4e-14, "with_the_methods'_highest_and_lowest_ionisation_energies": [2.4e-14, 2.4e-14]}, "kT = 10 eV": {"value": 1.3e-13, "with_the_methods'_highest_and_lowest_ionisation_energies": [1.3e-13, 1.4e-13]}}, "on_G₀W₀'s_levels": {"G₀W₀_levels_[binding_eV,kinetic_eV,electrons,make-up]": [[9.6, 34.7, 2, "56% C 2p"], [11.9, 23.9, 2, "99% Cl 3p"], [12.2, 23.7, 4, "92% Cl 3p"], [12.5, 26.1, 4, "48% Cl 3p, 27% C 2p"], [12.5, 31.9, 2, "60% C 2p"], [12.7, 23.5, 4, "78% Cl 3p"], [13.2, 26.0, 4, "79% Cl 3p"], [13.8, 24.2, 2, "79% Cl 3p"], [14.0, 26.7, 2, "54% C 2p, 34% H 1s"], [14.5, 28.0, 2, "67% C 2p, 25% H 1s"], [15.3, 24.5, 2, "65% C 2p, 26% H 1s"], [15.8, 24.9, 2, "66% C 2p, 25% H 1s"], [19.2, 34.4, 2, "33% C 2s, 32% H 1s"], [22.6, 35.6, 2, "49% C 2s, 33% H 1s"], [24.7, 15.9, 6, "88% Cl 3s"], [24.8, 35.1, 2, "61% C 2s, 23% H 1s"], [42.4, 43.0, 6, "97% Hf 5p", "DFT's"], [74.6, 33.6, 2, "98% Hf 5s", "DFT's"], [279.7, 435.5, 6, "99% C 1s", "DFT's"]], "BEB_cross_section_Å²": {"10 eV": 0.0549, "12 eV": 0.352, "15 eV": 3.09, "20 eV": 8.81, "30 eV": 16.4, "50 eV": 22.2, "70 eV": 23.2, "100 eV": 22.2, "200 eV": 17.3, "500 eV": 9.95, "1000 eV": 5.98}, "its_peak": {"eV": 70, "Å²": 23.2}, "BEB_rate_coefficient_for_Maxwellian_electrons_m³_per_s": {"kT = 2 eV": 4.4e-16, "kT = 3 eV": 4.2e-15, "kT = 5 eV": 3e-14, "kT = 10 eV": 1.6e-13}, "agreement": "Its first level, at 9.59 eV, is 2% above ωB97M-V's vertical ionisation energy. Its peak is 13% above that on Hartree–Fock's levels, and its rate at kT = 3 eV is 31% above theirs."}, "in_ωB97M-V": {"dipole_moment_D": 1.59, "mean_polarisability_Å³": 17.7}, "atoms_in_ωB97X-D3(BJ)_Å": "Hf 0.000 0.000 0.000; C -0.426 -2.361 1.903; C -1.167 -1.668 0.749; C -1.499 -2.630 -0.402; H 0.541 -2.774 1.570; H -0.226 -1.675 2.742; H -1.014 -3.206 2.304; H -2.107 -1.221 1.134; H -0.583 -3.066 -0.838; H -2.054 -2.134 -1.215; H -2.119 -3.473 -0.051; Cl 1.959 -0.970 -0.816; Cl -1.325 0.979 -1.651; Cl 0.328 1.390 1.844", "run_times": ["ωB97X-D3(BJ) relaxations of a neutral species, with its vibrations, and its single points in four functionals and with spin–orbit coupling, and its ions at that structure, its Hartree–Fock orbitals and its dipole in small fields, in PySCF (14 atoms): 1,172 s on 8 vCPUs (AMD EPYC).", "ωB97X-D3(BJ) single points of a neutral and its cation, with the neutral's Hartree–Fock orbitals and G0W0 levels, in PySCF (14 atoms): 149 s on 8 vCPUs (AMD EPYC)."]}